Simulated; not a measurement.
{"formula": "Ag2CrS2F", "space_group": "P-3m1", "property": "refractive index and optical absorption", "method": {"name": "r²SCAN by independent particles, moved to HSE06's gap, without excitons, local fields, phonons or spin–orbit coupling", "program": "dft", "known_error": "We have no test on magnets, and in our tests on 54 other crystals with direct gaps over 1.2 eV, it missed the refractive index measured below the gap by 3% on average."}, "notes": ["In a magnet one shift for all transitions is crude, and those within an ion's own shell, which colour many such crystals, are missing.", "The onsets share the error of HSE06's gap. In our tests on 44 magnetic insulators of 3d metals, HSE06 missed the measured gap, mostly an edge of absorption, by 0.7 eV on average, and was usually too wide.", "The remaining notes are on the crystal's structure and ground state.", "r²SCAN can choose the wrong magnetic order, or give one to a crystal that really has none."], "caution": "Some of these results are doubtful; see the notes after them.", "values": {"refractive_index_at_long_wavelengths": 2.94, "electronic_permittivity": 8.64, "refractive_index_at_589_nm": 3.93, "refractive_index_at_589_nm_by_polarisation": {"across c": 4.21, "along c": 3.31}, "birefringence_at_long_wavelengths": 0.174, "birefringence_at_589_nm": 0.901, "abbe_number": null, "onset_of_direct_absorption_at_1_per_μm_eV": 2.05, "onset_above_band_gap_eV": 0.47, "onset_of_direct_absorption_at_10_per_μm_eV": 2.2, "direct_absorption_at_589_nm_per_μm": 5.3, "efficiency_of_an_ideal_solar_cell_0.5_μm_thick_by_direct_absorption_percent": 18.9}, "structure": {"cell": {"a": 3.542, "c": 9.064}, "sites": [["Ag", "2d", "1/3", "2/3", 0.3431], ["Cr", "1a", 0, 0, 0], ["S", "2d", "1/3", "2/3", 0.8548], ["F", "1b", 0, 0, 0.5]], "relaxed_in": "r²SCAN", "starting_structure": "a calculated one, made by putting other elements into a structure from the Materials Project or the Crystallography Open Database and relaxing it with the learned potential PET-OMat"}, "ground_state": {"method": "r²SCAN", "program": "dft", "energy_above_hull_meV_per_atom": 202, "magnetic_order": "antiferromagnetic", "kind_of_order_is_decided_in_this_method": false}, "notes_on_the_results": {"notes": ["Every transition is moved up by 0.63 eV, which makes the least direct gap 1.58 eV, as in HSE06. That is also its band gap.", "The transition across r²SCAN's least direct gap is weak: its Kane energy 2|p|²/m is 0.16 eV, as a mean over polarisations (0.25 across c and 0.00 along c). That is summed over the 2 transitions within about 0.03 eV of the lowest. The first transition at that point whose mean Kane energy is 1 eV or more lies 1.39 eV higher.", "Direct absorption that is under 1 per μm, but can still matter in a thick piece, begins at the least direct gap of 1.58 eV.", "Some polarisation reaches 1 per μm at 2.04 eV, and at 2.21 eV all of them do, a spread of 0.17 eV. By axis, it is first reached at 2.04 eV across c and 2.21 eV along c.", "Up to 9 eV, the mean ε₂, smoothed, has peaks of 8.8 at 2.5 eV, 12 at 3.3 eV and 7.9 at 4.9 eV.", "Light of 589 nm lies above the direct gap, so the index there is the real part of a complex one, which we haven't tested and which can change fast with the wavelength. The mean index rises by 0.1127 from 656 to 486 nm, for an Abbe number of 26.0, which doesn't count, since the crystal absorbs at or near those wavelengths.", "Sunlight (AM1.5G) offers 26.1 mA/cm² above the band gap of 1.58 eV, of which a film 500 nm thick on a mirror, with no reflection at its front, absorbs 16.1. With only the radiative loss of a perfect absorber with that gap, a film's efficiency would be 18.9%.", "The remaining notes are on the crystal's structure and ground state.", "The magnetic order is undecided, since the lowest states are too close to rank with confidence.", "The gap depends on the order: in r²SCAN and on the same k-points, another state, with a net moment of 3.0 μB per formula unit, has a gap that is 0.22 eV narrower.", "Without a U, the gap in r²SCAN of a compound with moments on an open d shell can be several times too narrow."]}, "run_times": {"this_property": ["HSE06 single point with band energies (12 atoms, 36 k-points, bands at 3 k-points, spin-polarised): 26 s on 16 vCPUs (AMD EPYC).", "r²SCAN single point with independent-particle optics (12 atoms, 288 k-points, 51 empty bands, spin-polarised): 20 min on 4 vCPUs (AMD EPYC).", "r²SCAN single point with independent-particle optics (12 atoms, 288 k-points, 1 k-point for the optics, 27 empty bands, spin-polarised): 16 s on 16 vCPUs (AMD EPYC).", "Together these used 92 vCPU-minutes."]}}